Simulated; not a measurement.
{"formula": "Sr2ZnRhO6", "space_group": "P2_1/c", "property": "Bader charges", "method": {"name": "r²SCAN, with Bader's analysis of the density", "program": "our DFT code", "known_error": "In our tests on over 100 crystals, our DFT code's and VASP's mean charges of an element differed by 0.01 e in the median, and by about 0.3 e at most, in perchlorates, where our DFT code's match a calculation with all the electrons."}, "notes": ["A Bader charge is not an oxidation state: in a salt it's usually smaller, and in an alloy it also counts how the atoms share the space.", "Our own script averages the atoms' charges, and gives any maximum of the density on a bond between two like atoms of a non-metal or metalloid to those atoms.", "The remaining notes are on the crystal's structure and ground state.", "r²SCAN can choose the wrong magnetic order, or give one to a crystal that really has none."], "caution": "The crystal's structure or ground state is in some doubt; see the notes after the results.", "structure": {"cell": {"a": 5.596, "b": 5.562, "c": 9.65, "beta": 125.36}, "sites": [["Sr", "4e", 0.2528, 0.0212, 0.7498], ["Zn", "2a", 0, 0, 0], ["Rh", "2d", 0.5, 0, 0.5], ["O", "4e", 0.2047, 0.0048, 0.2582], ["O", "4e", 0.2622, 0.7168, 0.0281], ["O", "4e", 0.3124, 0.2314, 0.0275]], "relaxed_in": "r²SCAN", "starting_structure": "a calculated one from the Alexandria database"}, "values": {"mean_charges_e": {"Sr": 1.64, "Zn": 1.43, "Rh": 1.96, "O": -1.11}, "mean_basin_volumes_Å3": {"Sr": 15.6, "Zn": 8.1, "Rh": 9.4, "O": 12.3}}, "ground_state": {"method": "r²SCAN", "program": "our DFT code", "energy_above_hull_meV_per_atom": 0, "magnetic_order": "antiferromagnetic"}, "notes_on_the_results": {"notes": ["The remaining notes are on the crystal's structure and ground state.", "Without a U, the gap in r²SCAN of a compound with moments on an open d shell can be several times too narrow.", "The ground state leaves out spin–orbit coupling, which is strong on Rh, and can change or remove the moments, and with them the order and any gap."]}, "run_times": {"this_property": ["Our DFT code, r²SCAN single point with Bader charges (40 atoms, 96 k-points, spin-polarised): 2.2 min on 16 vCPUs (AMD EPYC)."]}}